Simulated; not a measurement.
{"material": "amorphous SiO₂/largely crystalline HfO₂ with an oxide layer of 75% Th and 25% Sr", "family": "dipole layers between amorphous silica and largely crystalline hafnia", "design": {"dopant": "Sr", "codopant": "Th", "share": 75}, "added_cations_1e14_per_cm2": {"Sr": 1.81, "Th": 5.44}, "method": "Learned potentials made this structure. NEP89 quenched the two films, and PET-MAD relaxed them, and then, with every mass set to 25 u, melted the middle of the stack at 5000 K, held it at 3200 K for 4.5 ps, cooled it to 1400 K in 9 ps and then to 100 K, and relaxed it. r²SCAN at 500 eV (PAW, Γ point, dipole correction) then relaxed it for up to 12 steps, towards 0.12 eV/Å. Atoms tagged 0 stayed where the potentials put them, and those tagged 2 moved as one body. The undoped stacks' and crystalline oxides' values were calculated beforehand in the DFT code, with the same PAW files. A threshold shift is the vacuum step of a blank, which is the same stack with a layer of HfO₂, less this stack's.", "check_against_measurements": "This method missed its check: for six elements, differences between mean shifts were 0.32 V off, where 0.25 was allowed and predicting no change gives 0.44. That supports a large change's direction, and not its size. The other quantities are unchecked. Measured with Sr alone, in other stacks: the most negative of five caps of unknown dose (Kirsch et al., Applied Physics Letters, 2008), whose shifts were 0.25 to 0.6 V in size (Sivasubramani et al., VLSI Symposium 2007). No measured shift was compared for Th.", "limits": "There is no silicon channel, gate metal or fixed charge, and the layer was put at the interface by hand. The potentials have no explicit long-range electrostatics. PET-MAD's energies favour large dipoles more than r²SCAN's do, so it probably exaggerates differences between layers. The slab's free faces can set its gap. The melt's height is fixed by an assumed volume for each oxide, which the added thickness mostly repeats.", "note": "This is one small glass. Its step scatters from glass to glass by 0.6 to 1.2 V, depending on the layer, so only the mean of many is a prediction. A state's shares are as the DFT code divides it among the atoms, and another division would give other shares.", "zero_of_the_shifts": "The blank only adds HfO₂ to HfO₂, which should shift nothing, yet its vacuum step lies 0.26 ± 0.05 V from that of the stack with no layer, for an unknown cause. So the zero of these shifts is unsure by about that much, and those from the blank were mostly more negative than the measured ones.", "threshold_shift_of_all_cells_V": {"mean": -0.555, "standard_error": 0.072, "cells": 128, "mean_from_the_stack_with_no_layer": -0.291}, "r2SCAN": {"vacuum_step_hafnia_less_silica_eV": -1.295, "slab_gap_eV": 4.241, "highest_filled_state_shares": {"O": 0.93, "Si": 0.0, "Hf": 0.06, "Th": 0.01, "Sr": 0.0}, "lowest_empty_state_shares": {"O": 0.42, "Si": 0.0, "Hf": 0.5, "Th": 0.07, "Sr": 0.0}, "threshold_shift_V": -0.312, "largest_force_left_eV_per_angstrom": 1.325, "dopants": {"Sr": {"effective_coordination_number": 6.66, "oxygen_bond_angstrom": 2.569, "share_of_its_oxygens_on_Si": 0.53, "share_of_its_oxygens_on_Hf": 0.67}, "Th": {"effective_coordination_number": 5.58, "oxygen_bond_angstrom": 2.342, "share_of_its_oxygens_on_Si": 0.42, "share_of_its_oxygens_on_Hf": 0.73}}, "Si_O_Si_bridges": 39, "oxygens_on_one_Si": 18, "O_O_bonds": 0}, "structure_from_the_learned_potentials": {"cell_angstrom": [10.5, 10.5, 29.0], "elements": "O O O Si O Si O Si O O O Si Si O Si O Si O O Si O O O Si Si O O O Si Si O Si O Si O Si O Si O Si O O Si O Si O O O O Si O O O O O O O O O O Si O Si O Si O O O O O Si O Hf Hf O Hf O O O O O O Hf O Hf Hf O Hf O Hf O O O O O Hf Hf Hf O O Hf O Hf O O O O Hf Hf O O O Hf O O O Hf O O Hf O O O Hf O O O O O O Hf O Hf O O O Hf O O Hf O O Hf O O Th O O O Th Th O O Th Th O Th Sr O O O O O O O Sr", "tags": "1110100110100011111010010000001110010101011001001011010100111100100011102221121221221211112211121112121211212121221211222122212121112122121212211111111111111111111111", "positions_angstrom": [[2.631, 5.76, 9.95], [2.864, 1.584, 11.83], [4.394, 0.566, 9.83], [3.048, 6.274, 8.47], [5.841, 5.637, 9.721], [3.704, 4.766, 6.005], [3.866, 1.414, 7.515], [7.525, 2.72, 13.962], [0.259, 7.302, 11.361], [5.513, 8.206, 5.39], [8.48, 4.665, 10.12], [8.765, 9.824, 6.323], [5.03, 0.634, 8.332], [2.208, 0.648, 5.566], [1.682, 2.654, 12.3], [8.284, 4.01, 14.614], [5.654, 7.134, 9.059], [8.414, 8.035, 11.666], [8.357, 1.643, 9.908], [8.962, 6.721, 6.514], [4.476, 4.555, 11.556], [8.94, 5.704, 7.793], [10.147, 10.12, 5.478], [3.665, 10.193, 14.561], [7.987, 1.631, 8.309], [7.657, 6.452, 5.543], [0.04, 3.918, 8.951], [5.44, 9.821, 7.44], [5.764, 9.775, 5.833], [8.961, 4.293, 8.59], [4.48, 9.356, 15.734], [7.391, 1.902, 11.187], [0.145, 1.296, 8.879], [3.611, 1.467, 5.915], [2.461, 5.691, 5.402], [3.05, 5.24, 11.404], [8.666, 0.412, 7.512], [3.524, 6.322, 14.013], [1.766, 6.825, 7.648], [0.621, 10.264, 9.043], [6.324, 6.992, 7.587], [3.062, 6.522, 12.436], [2.944, 1.152, 10.263], [6.371, 1.542, 8.382], [6.106, 6.777, 5.982], [1.084, 4.14, 16.275], [8.414, 3.063, 7.66], [5.112, 5.533, 5.579], [1.939, 10.346, 10.058], [1.471, 6.856, 6.04], [6.042, 8.216, 10.181], [10.038, 9.276, 9.713], [4.819, 0.511, 5.238], [2.318, 2.458, 9.499], [8.879, 8.308, 6.919], [1.341, 2.37, 13.828], [3.632, 4.993, 7.625], [3.628, 3.132, 5.592], [4.308, 9.627, 13.148], [6.787, 0.482, 11.69], [9.854, 8.65, 11.222], [8.241, 2.478, 12.492], [1.202, 9.896, 5.985], [1.726, 8.403, 5.505], [6.02, 4.649, 11.004], [1.096, 9.805, 7.589], [4.09, 7.516, 8.668], [7.354, 10.024, 5.506], [2.643, 7.321, 14.935], [0.412, 2.444, 11.256], [0.677, 2.617, 9.633], [10.402, 6.494, 5.772], [4.092, 9.405, 23.328], [9.349, 9.4, 23.34], [5.239, 0.652, 23.762], [3.075, 9.611, 19.651], [2.09, 6.452, 17.666], [0.313, 2.4, 21.943], [1.94, 1.846, 17.746], [5.565, 5.904, 21.943], [5.235, 4.154, 23.757], [1.768, 9.422, 18.063], [4.088, 5.901, 23.327], [8.095, 2.4, 21.757], [6.235, 0.164, 15.651], [1.43, 0.652, 22.225], [6.67, 4.166, 20.091], [1.144, 5.947, 15.516], [6.796, 0.058, 17.414], [0.518, 7.764, 18.225], [0.316, 9.401, 21.945], [8.09, 5.903, 21.756], [1.54, 0.699, 20.023], [9.665, 9.265, 17.829], [5.52, 5.136, 16.204], [1.425, 7.65, 22.221], [8.27, 5.786, 19.672], [5.894, 4.302, 18.094], [4.039, 3.256, 17.937], [2.799, 0.656, 23.701], [6.467, 5.202, 14.426], [10.492, 7.646, 23.755], [2.806, 5.886, 19.557], [5.235, 7.652, 23.759], [7.522, 5.508, 17.862], [9.327, 1.116, 19.044], [8.053, 0.652, 23.719], [8.453, 7.895, 15.697], [4.09, 2.401, 23.33], [7.117, 2.761, 17.848], [2.838, 5.898, 21.738], [7.727, 1.371, 14.817], [1.426, 4.15, 22.223], [2.844, 9.412, 21.74], [6.894, 0.728, 20.175], [5.57, 9.404, 21.948], [7.972, 2.433, 19.655], [10.389, 9.799, 12.234], [2.795, 4.153, 23.696], [9.347, 2.397, 23.34], [0.31, 5.899, 21.94], [5.089, 6.704, 14.055], [8.05, 7.652, 23.713], [6.68, 4.152, 22.239], [10.492, 4.148, 23.758], [4.606, 5.829, 18.806], [2.842, 2.399, 21.739], [6.985, 7.519, 20.109], [2.796, 7.654, 23.691], [4.135, 0.756, 19.599], [0.385, 0.494, 18.051], [1.841, 7.651, 20.034], [9.344, 5.898, 23.339], [0.162, 5.757, 13.828], [8.049, 4.151, 23.713], [8.099, 9.409, 21.757], [2.911, 2.268, 19.483], [10.496, 0.649, 23.76], [7.966, 6.598, 14.286], [6.684, 0.653, 22.242], [4.473, 8.555, 18.761], [5.569, 2.402, 21.949], [6.68, 7.653, 22.24], [10.113, 6.812, 16.543], [2.072, 10.216, 14.406], [7.654, 9.41, 19.152], [4.332, 1.152, 15.034], [6.906, 7.996, 16.968], [2.009, 4.138, 19.988], [6.346, 8.922, 12.286], [10.266, 0.5, 14.242], [10.392, 1.294, 16.271], [7.082, 9.242, 14.508], [4.738, 7.412, 16.98], [9.256, 5.709, 12.176], [9.815, 9.112, 15.016], [2.86, 2.892, 15.954], [9.265, 3.654, 16.916], [1.971, 4.217, 11.99], [3.073, 4.889, 14.637], [9.26, 4.022, 19.438], [6.873, 5.337, 12.231], [6.329, 3.068, 10.789], [9.695, 7.132, 19.481], [6.009, 3.278, 13.926], [2.153, 8.817, 12.22]]}, "structure_after_r2SCAN": {"cell_angstrom": [10.5, 10.5, 29.0], "elements": "O O O Si O Si O Si O O O Si Si O Si O Si O O Si O O O Si Si O O O Si Si O Si O Si O Si O Si O Si O O Si O Si O O O O Si O O O O O O O O O O Si O Si O Si O O O O O Si O Hf Hf O Hf O O O O O O Hf O Hf Hf O Hf O Hf O O O O O Hf Hf Hf O O Hf O Hf O O O O Hf Hf O O O Hf O O O Hf O O Hf O O O Hf O O O O O O Hf O Hf O O O Hf O O Hf O O Hf O O Th O O O Th Th O O Th Th O Th Sr O O O O O O O Sr", "tags": "1110100110100011111010010000001110010101011001001011010100111100100011102221121221221211112211121112121211212121221211222122212121112122121212211111111111111111111111", "positions_angstrom": [[2.604, 5.738, 9.936], [2.833, 1.609, 11.823], [4.398, 0.568, 9.826], [3.048, 6.274, 8.47], [5.793, 5.519, 9.59], [3.704, 4.766, 6.005], [3.866, 1.414, 7.515], [7.544, 2.827, 13.821], [0.263, 7.455, 11.332], [5.513, 8.206, 5.39], [8.457, 4.656, 10.096], [8.765, 9.824, 6.323], [5.03, 0.634, 8.332], [2.208, 0.648, 5.566], [1.574, 2.62, 12.166], [8.382, 4.166, 14.247], [5.635, 7.07, 9.059], [8.422, 8.193, 11.591], [8.346, 1.566, 9.902], [8.962, 6.721, 6.514], [4.444, 4.514, 11.487], [8.94, 5.704, 7.793], [10.147, 10.12, 5.478], [4.017, 10.134, 14.667], [7.987, 1.631, 8.309], [7.657, 6.452, 5.543], [0.04, 3.918, 8.951], [5.44, 9.821, 7.44], [5.764, 9.775, 5.833], [8.961, 4.293, 8.59], [4.906, 9.189, 15.701], [7.34, 1.774, 11.153], [0.154, 1.336, 8.742], [3.611, 1.467, 5.915], [2.461, 5.691, 5.402], [3.019, 5.229, 11.397], [8.666, 0.412, 7.512], [3.594, 6.224, 14.002], [1.766, 6.825, 7.648], [0.625, 10.315, 9.009], [6.324, 6.992, 7.587], [3.045, 6.496, 12.451], [2.94, 1.125, 10.265], [6.371, 1.542, 8.382], [6.106, 6.777, 5.982], [1.037, 3.799, 15.923], [8.414, 3.063, 7.66], [5.112, 5.533, 5.579], [1.907, 10.388, 10.016], [1.471, 6.856, 6.04], [6.045, 8.072, 10.247], [9.984, 9.341, 9.592], [4.819, 0.511, 5.238], [2.351, 2.459, 9.483], [8.879, 8.308, 6.919], [1.036, 2.244, 13.63], [3.632, 4.993, 7.625], [3.628, 3.132, 5.592], [4.244, 9.485, 13.175], [6.728, 0.364, 11.655], [9.861, 8.79, 11.108], [8.259, 2.244, 12.467], [1.202, 9.896, 5.985], [1.726, 8.403, 5.505], [5.982, 4.604, 10.922], [1.096, 9.805, 7.589], [4.09, 7.516, 8.668], [7.354, 10.024, 5.506], [2.736, 7.162, 15.022], [0.349, 2.417, 11.118], [0.714, 2.609, 9.531], [10.402, 6.494, 5.772], [3.956, 9.189, 23.021], [9.213, 9.184, 23.033], [5.103, 0.436, 23.455], [2.95, 9.355, 19.393], [1.84, 6.069, 17.523], [0.177, 2.184, 21.637], [1.818, 1.67, 17.512], [5.429, 5.688, 21.636], [5.099, 3.938, 23.45], [1.69, 9.178, 17.788], [3.952, 5.685, 23.02], [7.959, 2.184, 21.45], [6.515, 0.271, 15.847], [1.294, 0.436, 21.919], [6.588, 3.84, 19.734], [1.272, 5.667, 15.432], [6.619, -0.519, 17.568], [0.464, 7.514, 17.988], [0.18, 9.186, 21.638], [7.954, 5.687, 21.45], [1.462, 0.478, 19.74], [9.7, 9.074, 17.309], [5.554, 5.066, 15.947], [1.289, 7.434, 21.915], [8.128, 5.535, 19.356], [5.776, 3.888, 17.686], [4.051, 2.795, 17.51], [2.663, 0.44, 23.394], [6.533, 5.294, 14.192], [10.356, 7.43, 23.448], [2.869, 5.811, 19.274], [5.099, 7.436, 23.452], [7.358, 5.246, 17.591], [9.326, 0.77, 18.863], [7.917, 0.436, 23.412], [8.862, 7.962, 15.412], [3.954, 2.185, 23.023], [7.094, 2.345, 17.468], [2.702, 5.682, 21.432], [7.83, 1.702, 14.938], [1.29, 3.934, 21.916], [2.708, 9.197, 21.433], [6.885, 0.519, 19.919], [5.434, 9.189, 21.642], [7.926, 2.165, 19.354], [10.354, 10.0, 12.075], [2.659, 3.937, 23.389], [9.211, 2.181, 23.033], [0.174, 5.683, 21.633], [5.133, 6.742, 13.933], [7.914, 7.436, 23.406], [6.544, 3.936, 21.932], [10.356, 3.933, 23.451], [4.618, 5.35, 18.469], [2.706, 2.184, 21.432], [6.762, 7.29, 19.694], [2.66, 7.438, 23.384], [4.036, 0.442, 19.246], [0.373, 0.279, 17.75], [1.539, 7.425, 19.799], [9.208, 5.682, 23.032], [0.285, 5.958, 13.696], [7.913, 3.935, 23.406], [7.963, 9.194, 21.45], [2.871, 2.057, 19.165], [10.36, 0.433, 23.453], [7.981, 6.775, 13.979], [6.548, 0.437, 21.936], [3.962, 7.732, 18.832], [5.433, 2.186, 21.642], [6.544, 7.437, 21.933], [10.117, 6.566, 16.3], [2.48, 10.655, 14.91], [7.965, 9.153, 19.066], [4.843, 1.063, 15.005], [7.444, 7.735, 16.763], [2.127, 3.97, 19.646], [6.314, 8.793, 12.329], [9.858, 0.556, 14.012], [10.248, 1.172, 16.061], [7.659, 9.616, 14.521], [5.385, 7.223, 17.163], [9.286, 5.846, 12.093], [10.388, 8.968, 14.58], [2.694, 2.374, 15.549], [9.227, 3.548, 16.604], [1.923, 4.187, 11.964], [3.136, 4.739, 14.517], [9.179, 3.824, 19.107], [6.827, 5.436, 12.066], [6.346, 3.014, 10.824], [9.407, 7.077, 19.126], [6.054, 3.372, 13.72], [1.67, 8.552, 13.16]]}, "run_times": ["melt and quench of 2 cells with the learned potential PET-MAD, 64 runs (166 atoms): 2,112 to 5,669 s each on 4 vCPUs (AMD EPYC, Intel Xeon).", "r²SCAN relaxation, 128 runs (166 atoms): 172 to 1,540 s each on 16 vCPUs (AMD EPYC, Intel Xeon).", "HSE06 single point, 4 runs (166 atoms): 456 to 964 s each on 16 vCPUs (AMD EPYC, Intel Xeon)."]}